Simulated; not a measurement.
{"formula": "MgAl2S4", "space_group": "R-3m", "property": "point defect", "of": {"defect": "Al on S's site", "site_is_one_of": [["S", "6c", 0, 0, 0.1224], ["S", "6c", 0, 0, 0.2957]]}, "method": {"name": "DD-RSH-CAM supercell at one k-point, with the atoms held where r²SCAN+rVV10 left them after a search in PBEsol, and corrected for its size", "program": "VASP 6.6.1, with our DFT code for the band gap and the permittivities, and pydefect 0.10.1 for the correction"}, "notes": ["Charges from +3 to −3 were calculated, in a supercell of 49 atoms whose images lie 9.8 Å apart. There, at one mean-value k-point, away from Γ, VASP relaxed 22 defect structures with PBEsol, and then, with r²SCAN+rVV10, the best at each charge that the defect held. A relaxation stops, often at its first step in the second functional, once it is predicted to gain under 4 meV more in the first or 8 meV in the second, and that gain is counted. One that runs out of steps may have up to 50 meV left. The size correction (after Kumagai and Oba) uses a static permittivity of 5.8 to 8.6 by axis.", "The remaining notes are on the crystal's structure and ground state.", "The gap in r²SCAN+rVV10 is typically 20 to 30% too narrow, by our tests."], "caution": "Some of these results are doubtful; see the notes after them.", "structure": {"cell": {"a": 3.685, "c": 36.643}, "sites": [["Mg", "3a", 0, 0, 0], ["Al", "6c", 0, 0, 0.2369], ["S", "6c", 0, 0, 0.1224], ["S", "6c", 0, 0, 0.2957]], "relaxed_in": "r²SCAN+rVV10", "starting_structure": "a calculated one from the Materials Project"}, "values": {"host_band_gap_eV": 3.74, "stable_charges": null, "transition_levels": [{"charges": "+3/+1", "above_valence_band_eV": 2.04, "below_conduction_band_eV": 1.71}, {"charges": "+1/-1", "above_valence_band_eV": null, "below_conduction_band_eV": null}, {"charges": "-1/-3", "above_valence_band_eV": 3.17, "below_conduction_band_eV": 0.58}]}, "ground_state": {"method": "r²SCAN+rVV10", "program": "our DFT code", "energy_above_hull_meV_per_atom": 38, "magnetic_order": "none"}, "notes_on_the_results": {"notes": ["VASP then ran DD-RSH-CAM on six of the defect's structures and on the perfect cell, with the atoms held. Those are the states that were stable in r²SCAN or might become so, and the hybrid hasn't tested any other charge. The valence-band top is the perfect cell's highest level, moved by r²SCAN's step from its k-point to the true top, and the gap of 3.7 eV is DD-RSH-CAM's by our DFT code. DD-RSH-CAM's share of exact exchange falls from 100% at short range to 22% at long range, which is the inverse of the crystal's electronic permittivity, and is half way between at 0.4 Å.", "As the Fermi level rises through the gap, the defect's charge seems to go from +3 to +1, then −1, then −3. (+3/+1) lies 2.04 eV above the valence-band top and 1.71 eV below the conduction-band bottom. It takes more than one electron at once, but there the charge +2 lies 0.09 eV higher, so near that a negative U isn't shown. (+1/−1) isn't settled: at a charge of 0, the search for a trapped electron found only one that has at most a quarter of its orbital on any one atom, and whose depth this method can't give. Whatever that state's energy, the charges +1 and −1 cross 2.15 eV above the valence-band top and 1.59 eV below the conduction-band bottom, so the donor level is at least that deep. The charge of −1 may not be stable at all, since the state at a charge of 0 may lie lower. (−1/−3) lies 3.17 eV above the valence-band top and 0.58 eV below the conduction-band bottom. It takes more than one electron at once (negative U), and there the charge −2 lies 0.22 eV higher.", "Counting from the valence-band top, the study from r²SCAN+rVV10's energies, in HSE06's gap of 3.0 eV, has (+3/+1) at 1.51 eV; (+1/−1) unsettled at 1.70 eV; (−1/−3) at 2.66 eV. That puts (+3/+1) 1.47 eV and (−1/−3) 0.33 eV below HSE06's conduction-band bottom.", "At a charge of −3, it has 4 Al at 2.49 to 2.82 Å, where S had 3 Al at 2.33 Å, and lies 0.7 Å off the site. At a charge of −1, it has 3 Al at 2.45 Å, where S had 3 Al at 2.33 Å. At a charge of +1, it has 2 S at 2.45 Å and 3 Al at 2.49 to 2.85 Å, where S had 3 Al at 2.33 Å, and lies 1.7 Å off the site, and 2 Al atoms have moved 1.6 Å away from the defect's site. At a charge of +3, it has 3 S at 2.26 to 2.42 Å and 1 Al at 2.42 Å, where S had 3 Al at 2.33 Å (of which 2 Al are now 3.43 to 3.61 Å away), and lies 2.0 Å off the site, and 2 Al atoms have moved 1.4 to 1.8 Å away from the defect's site.", "It didn't settle on every site, so a lower one may have been missed.", "No charge more positive than +3 was calculated, though it may reach one, so a level may be missing. At a charge of +3 it has moved so far that it is really an interstitial beside a vacancy. Only the nearest neighbours are listed, so longer bonds may be left out.", "The study in r²SCAN has these doubts, which the hybrid hasn't tested. A separate search, for the crystal's doping limits, found this defect lower, with a formation energy at the valence-band top of −2.01 eV at a charge of +3, −0.90 eV at +2 and 0.60 eV at +1, though perhaps on another site. So a stable charge or a level may be missing or wrong here.", "The remaining notes are on the crystal's structure and ground state.", "The crystal lies 38 meV per atom above another structure of this formula, a measured one (COD 1536643) in space group Pnma."], "on_the_method": {"known_error": "This sort of defect wasn't checked systematically, but donors' levels deeper than 0.1 eV were 0.4 eV from measured ones on average, and anion vacancies' 0.2 eV."}}, "run_times": {"this_property": ["Our DFT code, r²SCAN DFPT permittivity and Born charges with their ground state (7 atoms, 121 k-points, further k-points of its own for the field's response): 24 s on 4 vCPUs (AMD EPYC).", "Our DFT code, RPA@r²SCAN dielectric matrix at one q-point with its ground state (7 atoms, 16 k-points, 1,290 empty bands, 150 eV screening cutoff): 13 s on 16 vCPUs (AMD EPYC).", "Our DFT code, DD-RSH-CAM single point (7 atoms, 100 k-points): 35 s on 16 vCPUs (Intel Xeon).", "Our DFT code, DD-RSH-CAM's screened stand-in single point with band energies (7 atoms, 100 k-points, bands at 2 k-points): 47 s on 16 vCPUs (AMD EPYC).", "Our DFT code, r²SCAN single point, 2 runs (7 atoms): 4 s (100 k-points) and 5 s (256 k-points) on 4 vCPUs (AMD EPYC).", "Our DFT code, r²SCAN single point with band energies, 2 runs (7 atoms, 100 k-points): 4 s (bands at 19 k-points) and 5 s (bands at 59 k-points) on 4 vCPUs (AMD EPYC).", "Our DFT code, HSE06 single point with band energies (7 atoms, 100 k-points, bands at 2 k-points): 28 s on 16 vCPUs (AMD EPYC).", "Our DFT code, r²SCAN single point with band energies (7 atoms, 128 k-points, bands at 4 k-points): 8 s on 4 vCPUs (AMD EPYC).", "Our DFT code, r²SCAN DFPT Γ-point phonons, permittivity and Born charges with their ground state (7 atoms, 121 k-points, further k-points of its own for the field's response): 15 s on 16 vCPUs (AMD EPYC).", "pydefect, finite-size charge corrections, 37 runs: 2 to 4 s each on 4 vCPUs (AMD EPYC), summing to 85 s.", "Its runs, timed or not, include those on the perfect crystal, and the semilocal search for the defect's structures."]}}